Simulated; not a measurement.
{"material": "amorphous Nb₄₈Hf₂₆Y₂₀Zr₆ oxide", "nominal_atomic_percent": {"Hf": 8.28, "Nb": 15.29, "O": 68.15, "Y": 6.37, "Zr": 1.91}, "how_its_cells_were_made": "The learned potential PET-MAD-S 1.6 cooled 6 melts of about 102 atoms (starting temperature 3600 to 4500 K) at 79 to 99 K/ps, with its pressure corrected to DFT's, to 45% of their starting temperature, and then to 300 K in a few ps. VASP, in r²SCAN+rVV10 without spin, then relaxed each glass's atoms and volume at 0 K. Springs kept the hot anions from pairing. So fast a quench leaves more disorder than a real glass has, and the composition may really crystallise or unmix.", "cell": "Number 4 of 6. One cell's values scatter about the glass's.", "atoms_in_the_cell": {"Hf": 8, "Nb": 15, "O": 68, "Y": 7, "Zr": 2}, "structure": {"method": "A learned potential's quench, last relaxed in r²SCAN+rVV10 by our DFT code.", "cubic_cell_side_angstrom": 11.082, "positions_angstrom": {"Hf": [[3.57, 6.47, 2.55], [4.0, 4.84, 11.07], [7.59, 3.9, 0.99], [10.47, 9.11, 5.75], [0.25, 10.21, 9.39], [1.96, 0.68, 3.92], [8.63, 5.99, 7.47], [0.48, 6.93, 8.43]], "Nb": [[2.39, 8.73, 4.75], [10.97, 3.55, 6.48], [5.63, 6.71, 5.18], [8.72, 0.38, 7.67], [9.04, 1.4, 10.8], [8.35, 5.57, 4.0], [0.76, 0.96, 0.99], [6.67, 7.15, 1.15], [7.98, 2.81, 5.55], [6.44, 0.8, 1.38], [3.21, 9.97, 8.38], [4.32, 1.44, 6.27], [5.42, 6.96, 8.6], [0.4, 6.96, 2.87], [6.59, 2.9, 8.61]], "O": [[7.22, 0.29, 10.85], [4.86, 2.5, 8.09], [4.91, 6.04, 6.75], [3.39, 6.6, 0.49], [7.29, 10.85, 2.71], [4.06, 3.29, 5.83], [10.68, 8.06, 1.64], [9.77, 2.09, 6.71], [2.13, 8.05, 2.53], [5.93, 2.6, 1.88], [10.06, 7.49, 7.02], [8.84, 6.54, 9.37], [8.25, 1.89, 1.41], [0.0, 5.47, 1.75], [9.0, 9.64, 4.73], [10.29, 8.45, 9.9], [7.57, 10.14, 7.64], [9.15, 4.43, 5.64], [0.36, 5.9, 10.17], [8.56, 1.65, 4.34], [2.68, 4.0, 9.87], [11.01, 1.42, 10.19], [1.45, 8.68, 8.72], [3.39, 4.39, 1.91], [10.03, 0.18, 1.04], [10.38, 10.47, 7.28], [1.88, 5.68, 3.44], [4.13, 8.13, 8.29], [0.63, 10.31, 4.52], [4.9, 5.23, 9.22], [1.22, 10.35, 0.05], [3.81, 9.96, 10.11], [0.26, 1.42, 2.9], [2.53, 9.24, 6.44], [4.95, 5.54, 3.78], [5.92, 8.5, 5.23], [1.12, 2.87, 0.88], [9.87, 6.56, 3.93], [9.28, 10.8, 9.49], [1.88, 5.98, 7.55], [8.07, 8.3, 0.67], [2.6, 1.01, 5.81], [5.89, 5.31, 0.97], [7.13, 1.66, 6.86], [2.68, 2.53, 3.52], [0.52, 3.66, 4.75], [10.39, 4.88, 7.85], [8.23, 1.82, 8.98], [5.13, 8.03, 2.06], [4.53, 10.98, 7.44], [3.72, 7.45, 4.53], [0.7, 7.78, 4.78], [9.26, 3.34, 10.8], [6.69, 3.81, 4.75], [6.45, 3.2, 10.42], [8.29, 5.82, 0.82], [8.44, 4.15, 2.83], [3.31, 10.17, 3.84], [7.16, 6.76, 3.14], [7.35, 4.33, 7.73], [1.83, 0.11, 8.54], [2.34, 0.4, 1.89], [7.47, 6.26, 5.66], [1.29, 3.16, 7.62], [4.92, 10.86, 1.66], [6.07, 7.56, 10.36], [7.07, 7.44, 7.86], [5.21, 1.05, 4.66]], "Y": [[3.18, 9.56, 1.03], [3.32, 4.41, 7.67], [8.05, 8.76, 9.53], [0.53, 3.68, 9.84], [4.74, 3.34, 3.63], [9.46, 0.06, 3.22], [5.56, 10.01, 3.76]], "Zr": [[1.37, 3.81, 2.76], [9.95, 6.8, 0.14]]}}, "density": {"method": "The volume that VASP's r²SCAN+rVV10 gave after the learned potential's quench.", "known_error": "It was 4% from the measured density (root mean square) in 45 oxide glasses and dense films.", "g_per_cm3": 5.75}, "thermal_conductivity": {"method": "Calculated by the harmonic theory of Allen and Feldman, in r²SCAN+rVV10 without spin, by our plane-wave PAW DFT code. That relaxed the cell's atoms again at its volume, to 0.003 eV/Å, and found its force constants by perturbation theory, at 500 eV and Γ. They were interpolated to 4×4×4 wavevectors, with the long-ranged forces of the Born charges. A mode's diffusivity sums its couplings to the others by the heat flux, and we gave that sum's delta function a Gaussian's standard deviation of 1.1 meV, which is four spacings of the lower half of the modes. The modes have Bose–Einstein statistics, and the structure is frozen at every temperature. Anharmonicity, the long free paths of sound waves, any electrons' heat and a film's interfaces are left out.", "known_error": "It usually reads low, and it failed its check on films. For about 55 bulk oxide glasses at room temperature, it gave a median 0.8 of the measured value, and 0.65 to 1.1 for eight in ten. About a quarter of those were measured as diffusivities, which we multiplied by our own heat capacities. For 19 oxide and nitride films the median was 0.8 too, but that range was 0.5 to 1.6, and it predicted the changes between one laboratory's films no better than assuming none. In–Zn and In–Ga–Zn oxides read 0.45 to 0.75, and no oxide of Hf or Zr could be checked. Other temperatures are nearly unchecked, and the cold values can be much lower still, as Si₃N₄'s was at 100 K.", "cautions": ["Some of these results are doubtful; see the notes after them."], "at_300_k_w_per_m_k": 0.777, "along_x_y_and_z_at_300_k_w_per_m_k": [0.747, 0.75, 0.834], "by_temperature_w_per_m_k": {"100 K": 0.41, "150 K": 0.549, "200 K": 0.649, "250 K": 0.723, "300 K": 0.777, "400 K": 0.847, "500 K": 0.887, "600 K": 0.911}, "notes_on_the_results": {"cautions": ["In this cell, some interpolated modes away from Γ are imaginary, and are left out."]}}, "dielectric_response": {"method": "Perturbation theory in r²SCAN+rVV10 by our DFT code, on a shifted 2×2×2 mesh, with the ions' part from the harmonic modes at Γ. One soft mode can dominate that part in a cell.", "known_error": "These weren't themselves checked against measurements. In 356 oxide cells both constants were a median 2% above those of a method in VASP, whose static constant erred by about 25% against measured oxides. That one was 1.6 to 1.8 times too high for five of nine films with much La or Zr, and only 0.4 to 0.6 of the four highest measured constants, those of Nb₂O₅, SrTa₂O₆, LaLuO₃ and a bismuth borate.", "electronic_dielectric_constant": 4.25, "static_dielectric_constant": 21.1, "mean_born_charges_e": {"Hf": 4.93, "Nb": 5.47, "O": -2.36, "Y": 4.11, "Zr": 5.24}}, "run_times": ["r²SCAN+rVV10 relaxation, perturbation theory with a field and Allen–Feldman sums in our DFT code (100 atoms): 634 s on 16 vCPUs (AMD EPYC)."]}